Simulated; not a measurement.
{"series": "Core levels after a step on bare Cu(111): M(CO)₆ dissociates at its bond to CO", "what_changes": "the central atom M", "about": "These values are gathered from the members' own records, and the series may have further members that aren't given here. A pair of members is compared in the methods that have both. The methods disagree on it if two put it in opposite orders, each by more than any stated margin, and it's otherwise too close to tell if one is within that margin. Signs are counted likewise. A percentage is null where the mean size is within the margin. Agreement between methods doesn't show that they're right.", "quantities": [{"quantity": "C 1s binding energy from the Fermi level, in eV", "methods_and_checks": ["Plane-wave PAW DFT in VASP 6.6.1, as the difference of total energies with and without a core hole, corrected on a surface for the hole's periodic images. Each functional takes the same structure, which r²SCAN+rVV10 in our DFT code relaxed, mostly from a learned potential's proposal. Each element's binding energies are tied to one measured line, so the functionals' agreement on their size shows little, and it's their changes between members that test them. The runs have a frozen core, and on our test molecules r²SCAN's 2p shifts of Al, Si, P and S were on average 6 to 7% larger than all-electron PySCF's, by up to 0.6 eV, and some metals' were off by as large a share or more. A small shift whose initial- and final-state parts nearly cancel can be off by a larger one. A member with unlike atoms of an element gives the sort that its note names. Unless the quantity names an element, that atom can be of another element from one member to the next, as the one that binds comes first. Outside metals each face has its own zero, its vacuum level, so a change of binding energy between faces includes that of their potentials, and spectra wouldn't show it as it stands. Members can differ in their site and coverage, and their own records have the known errors."], "members": [{"member": "Mo", "note": "1s of C in CO, bonded to O, and to 3 Cu of the surface; its sort is unchecked against measurements", "r²SCAN": 285.61, "RPBE": 285.51, "PBEsol": 285.75}, {"member": "W", "note": "1s of C in CO, bonded to O, and to 3 Cu of the surface; its sort is unchecked against measurements", "r²SCAN": 285.61, "RPBE": 285.51, "PBEsol": 285.75}], "agreement": {"margin": 0.1, "all methods": {"on_each_member's_sign": {"agree": 2, "disagree": 0}, "on_each_pair's_order": {"agree": 0, "disagree": 0, "too_close_to_tell": 1}}, "RPBE against r²SCAN": {"on_each_member's_sign": {"agree": 2, "disagree": 0}, "on_each_pair's_order": {"agree": 0, "disagree": 0, "too_close_to_tell": 1}, "mean_difference": -0.1, "mean_absolute_difference_as_percent_of_the_mean_size": 0.0, "mean_absolute_difference_in_changes_between_members_as_percent_of_their_mean_size": null}, "PBEsol against r²SCAN": {"on_each_member's_sign": {"agree": 2, "disagree": 0}, "on_each_pair's_order": {"agree": 0, "disagree": 0, "too_close_to_tell": 1}, "mean_difference": 0.14, "mean_absolute_difference_as_percent_of_the_mean_size": 0.0, "mean_absolute_difference_in_changes_between_members_as_percent_of_their_mean_size": null}}}, {"quantity": "O 1s binding energy from the Fermi level, in eV", "methods_and_checks": ["Plane-wave PAW DFT in VASP 6.6.1, as the difference of total energies with and without a core hole, corrected on a surface for the hole's periodic images. Each functional takes the same structure, which r²SCAN+rVV10 in our DFT code relaxed, mostly from a learned potential's proposal. Each element's binding energies are tied to one measured line, so the functionals' agreement on their size shows little, and it's their changes between members that test them. The runs have a frozen core, and on our test molecules r²SCAN's 2p shifts of Al, Si, P and S were on average 6 to 7% larger than all-electron PySCF's, by up to 0.6 eV, and some metals' were off by as large a share or more. A small shift whose initial- and final-state parts nearly cancel can be off by a larger one. A member with unlike atoms of an element gives the sort that its note names. Unless the quantity names an element, that atom can be of another element from one member to the next, as the one that binds comes first. Outside metals each face has its own zero, its vacuum level, so a change of binding energy between faces includes that of their potentials, and spectra wouldn't show it as it stands. Members can differ in their site and coverage, and their own records have the known errors."], "members": [{"member": "Mo", "note": "1s of O in CO, bonded to C; its sort is unchecked against measurements", "r²SCAN": 531.34, "RPBE": 531.32, "PBEsol": 531.42}, {"member": "W", "note": "1s of O in CO, bonded to C; its sort is unchecked against measurements", "r²SCAN": 531.34, "RPBE": 531.32, "PBEsol": 531.42}], "agreement": {"margin": 0.1, "all methods": {"on_each_member's_sign": {"agree": 2, "disagree": 0}, "on_each_pair's_order": {"agree": 0, "disagree": 0, "too_close_to_tell": 1}}, "RPBE against r²SCAN": {"on_each_member's_sign": {"agree": 2, "disagree": 0}, "on_each_pair's_order": {"agree": 0, "disagree": 0, "too_close_to_tell": 1}, "mean_difference": -0.02, "mean_absolute_difference_as_percent_of_the_mean_size": 0.0, "mean_absolute_difference_in_changes_between_members_as_percent_of_their_mean_size": null}, "PBEsol against r²SCAN": {"on_each_member's_sign": {"agree": 2, "disagree": 0}, "on_each_pair's_order": {"agree": 0, "disagree": 0, "too_close_to_tell": 1}, "mean_difference": 0.08, "mean_absolute_difference_as_percent_of_the_mean_size": 0.0, "mean_absolute_difference_in_changes_between_members_as_percent_of_their_mean_size": null}}}, {"quantity": "shift from the substrate's own line, of a surface atom that the species has changed, in eV", "methods_and_checks": ["Plane-wave PAW DFT in VASP 6.6.1, as the difference of total energies with and without a core hole, corrected on a surface for the hole's periodic images. Each functional takes the same structure, which r²SCAN+rVV10 in our DFT code relaxed, mostly from a learned potential's proposal. Each element's binding energies are tied to one measured line, so the functionals' agreement on their size shows little, and it's their changes between members that test them. The runs have a frozen core, and on our test molecules r²SCAN's 2p shifts of Al, Si, P and S were on average 6 to 7% larger than all-electron PySCF's, by up to 0.6 eV, and some metals' were off by as large a share or more. A small shift whose initial- and final-state parts nearly cancel can be off by a larger one. A member with unlike atoms of an element gives the sort that its note names. Unless the quantity names an element, that atom can be of another element from one member to the next, as the one that binds comes first. Outside metals each face has its own zero, its vacuum level, so a change of binding energy between faces includes that of their potentials, and spectra wouldn't show it as it stands. Members can differ in their site and coverage, and their own records have the known errors."], "members": [{"member": "Mo", "note": "2p3/2 of surface Cu bonded to 9 Cu, and to C of the species; the mean of 2 at -0.15 and 3 at 0.20 in r²SCAN; its sort is unchecked against measurements", "r²SCAN": 0.06, "RPBE": 0.05, "PBEsol": 0.05}, {"member": "W", "note": "2p3/2 of surface Cu bonded to 9 Cu, and to C of the species; the mean of 2 at -0.15 and 3 at 0.20 in r²SCAN; its sort is unchecked against measurements", "r²SCAN": 0.06, "RPBE": 0.05, "PBEsol": 0.05}], "agreement": {"margin": 0.1, "all methods": {"on_each_member's_sign": {"agree": 0, "disagree": 0, "too_close_to_tell": 2}, "on_each_pair's_order": {"agree": 0, "disagree": 0, "too_close_to_tell": 1}}, "RPBE against r²SCAN": {"on_each_member's_sign": {"agree": 0, "disagree": 0, "too_close_to_tell": 2}, "on_each_pair's_order": {"agree": 0, "disagree": 0, "too_close_to_tell": 1}, "mean_difference": -0.01, "mean_absolute_difference_as_percent_of_the_mean_size": null, "mean_absolute_difference_in_changes_between_members_as_percent_of_their_mean_size": null}, "PBEsol against r²SCAN": {"on_each_member's_sign": {"agree": 0, "disagree": 0, "too_close_to_tell": 2}, "on_each_pair's_order": {"agree": 0, "disagree": 0, "too_close_to_tell": 1}, "mean_difference": -0.01, "mean_absolute_difference_as_percent_of_the_mean_size": null, "mean_absolute_difference_in_changes_between_members_as_percent_of_their_mean_size": null}}}]}